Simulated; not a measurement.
{"formula": "HgCl2", "space_group": "Pnma", "property": "the band gap in LAK, TASK, mTASK or HLE17, semilocal stand-ins for a hybrid", "method": {"name": "a meta-GGA made for gaps, starting from the crystal as relaxed in r²SCAN+rVV10", "program": "VASP 6.6.1", "settings": {"functional": "TASK"}, "run_in": "TASK", "in_general": "Each meta-GGA is self-consistent on the ground state's structure and magnetic order, without spin–orbit coupling. Against measured gaps, our mean signed errors for s–p semiconductors and for insulators over 4.5 eV were: TASK +0.1 and −0.5 eV, mTASK +0.4 and +0.5, LAK −0.2 and −2.4, HLE17 −0.3 and −1.7, and r²SCAN −0.6 and −2.5. All were low for oxides with empty d shells, and TASK averaged −0.7 in oxides and fluorides. VASP gives the levels, and our own scripts find the band edges. Any check in GPAW calls Libxc through a wrapper of our own for LAK and HLE17, and makes some of its PAW files afresh."}, "structure": {"cell": {"a": 12.642, "b": 5.863, "c": 4.269}, "sites": [["Hg", "4c", 0.1249, 0.25, 0.0462], ["Cl", "4c", 0.2676, 0.25, 0.3831], ["Cl", "4c", 0.4833, 0.25, 0.7941]], "relaxed_in": "r²SCAN+rVV10", "starting_structure": "a measured one from the Crystallography Open Database"}, "values": {"band_gap_in_TASK_in_eV": 3.99, "excess_of_the_least_direct_gap_over_the_band_gap_in_TASK_in_eV": 0}, "notes_on_the_results": {"notes": ["Band gap in TASK, by VASP, on the structure that r²SCAN+rVV10 gave: 3.99 eV, direct, at Γ.", "Band gap in r²SCAN+rVV10 itself, by our DFT code in the ground state: 3.16 eV, direct, at Γ."]}, "run_times": {"this_calculation": ["VASP, TASK ground state and band-edge search (12 atoms, 32 k-points): 4.4 min on 16 vCPUs (Intel Xeon)."]}}